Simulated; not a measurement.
{"material": "amorphous Ga₀.₆Ta₀.₄O₁.₁₆N₀.₅ on GaN", "family": "amorphous insulators on GaN and silicon carbide", "design": {"channel": "GaN", "host": "Ga", "guest": "Ta", "share": 0.4, "nitrogen": 0.3}, "what": "one periodic stack of amorphous Ga₀.₆Ta₀.₄O₁.₁₆N₀.₅ and GaN(0001), with two interfaces", "formula": "Ga147Ta18H18N145O57", "method": "Quenched from the melt with the learned potential PET-MAD, and partly relaxed in r²SCAN with the channel's inner planes held. The barriers use this stack's line-up, HSE06 edges for the channel, and dielectric-dependent PBE0 edges for the vibrating glass. The channel is two mirrored halves, whose backs are capped with hydrogen and face each other across a gap.", "check_against_measurements": {"summary": "Barriers for holes were compared with 18 photoemission values from three groups, mostly of simple oxides on GaN. A change of insulator within one group's values was 0.63 eV off, against 1.03 eV for predicting no change, but among the metal oxides alone it was hardly better than predicting no change. Barriers for electrons failed the same check (1.6 eV off, no better than no change), and oxynitrides, the interface's own dipole and the other properties are unchecked.", "properties": {"barrier for holes": {"bar": "missed, with an error in a change of 0.63 eV, where 0.5 was allowed and predicting no change gives 1.03", "least_change_taken_as_resolved": "0.65 eV"}}, "failed": {"barrier for electrons": "an error in a change of 1.63 eV, against a bar of 0.50 and 1.60 for predicting no change"}}, "known_limit": "Against 12 measured cases on GaN and SiC, ten of this method's conduction edges were within about 0.8 eV, as often high as low. MgO's was about 3 eV too low, and that of an oxide of Al and Ti 1.5 eV too high. So a change in the barrier for electrons between insulators was no better than predicting none.", "caveats": ["By our own rule, a cell is partly crystallised if its cations' strongest Bragg peak is over half a perfect crystal's. Glassy ones have 0.15 to 0.4 of it, and some lie between.", "The hybrid's gaps of these glasses can miss those of real films by about 2 eV either way. Silica's is 9.9 eV against a measured 8.9 (Afanas'ev and Stesmans, 2000), and MgO's barriers on GaN are 2.3 eV for holes and 0.1 for electrons, against a measured 1.2 and 2.8 (Supardan and colleagues, 2019)."], "against_photoemission": "This very pair wasn't compared. In the check's Ga₂O₃ on GaN, the insulator's conduction edge over the channel's valence edge is 0.38 eV below one group's measured value, and the barrier for holes is within 0.1 eV of one group's measured value. Nitrogen moves the valence edge, and this design may miss by another amount.", "quench_ps": 13.8, "partly_crystallised": false, "strongest_bragg_peak_of_the_cations": 0.348, "barriers_ev": {"electrons": 0.971, "holes": 0.308}, "r2scan_gap_at_one_k_point_ev": 1.576, "largest_force_left_ev_angstrom": 0.075, "structure_from_learned_potential": {"lattice_angstrom": [[9.567, 5.524, 0.0], [-9.567, 5.524, 0.0], [0.0, 0.0, 46.216]], "sites_fractional": [["Ga", 0.9962, 0.4994, 0.6048], ["Ga", 0.1689, 0.838, 0.6052], ["Ga", 0.9945, 0.9969, 0.6043], ["Ga", 0.1619, 0.3311, 0.6055], ["Ga", 0.331, 0.6653, 0.6044], ["Ga", 0.3343, 0.166, 0.6059], ["Ga", 0.4988, 0.4953, 0.606], ["Ga", 0.6573, 0.827, 0.6083], ["Ga", 0.5005, 0.0007, 0.6081], ["Ga", 0.6675, 0.3321, 0.6078], ["Ga", 0.8319, 0.6653, 0.6066], ["Ga", 0.829, 0.1626, 0.6105], ["N", 0.1643, 0.6665, 0.5924], ["N", 0.3363, 0.0015, 0.5923], ["N", 0.1654, 0.1647, 0.5923], ["N", 0.332, 0.4973, 0.5931], ["N", 0.4969, 0.8333, 0.593], ["N", 0.5011, 0.3309, 0.5926], ["N", 0.6645, 0.6652, 0.5932], ["N", 0.8249, 0.9964, 0.5937], ["N", 0.6676, 0.1659, 0.594], ["N", 0.8301, 0.4993, 0.5924], ["N", 0.9984, 0.8308, 0.5928], ["N", 0.9931, 0.3295, 0.5937], ["Ga", 0.1662, 0.6667, 0.5503], ["Ga", 0.3346, 0.0006, 0.5505], ["Ga", 0.1672, 0.1666, 0.5504], ["Ga", 0.3335, 0.4994, 0.5506], ["Ga", 0.5006, 0.8344, 0.5508], ["Ga", 0.5007, 0.3329, 0.5507], ["Ga", 0.6667, 0.6671, 0.551], ["Ga", 0.8313, 0.9999, 0.5513], ["Ga", 0.6672, 0.1666, 0.5516], ["Ga", 0.8322, 0.4997, 0.5505], ["Ga", 0.9996, 0.8326, 0.5505], ["Ga", 0.9981, 0.3318, 0.551], ["N", 0.0, 0.5, 0.537], ["N", 0.1667, 0.8333, 0.537], ["N", 0.0, 0.0, 0.537], ["N", 0.1667, 0.3333, 0.537], ["N", 0.3333, 0.6667, 0.537], ["N", 0.3333, 0.1667, 0.537], ["N", 0.5, 0.5, 0.537], ["N", 0.6667, 0.8333, 0.537], ["N", 0.5, 0.0, 0.537], ["N", 0.6667, 0.3333, 0.537], ["N", 0.8333, 0.6667, 0.537], ["N", 0.8333, 0.1667, 0.537], ["Ga", 0.0, 0.5, 0.4947], ["Ga", 0.1667, 0.8333, 0.4947], ["Ga", 0.0, 0.0, 0.4947], ["Ga", 0.1667, 0.3333, 0.4947], ["Ga", 0.3333, 0.6667, 0.4947], ["Ga", 0.3333, 0.1667, 0.4947], ["Ga", 0.5, 0.5, 0.4947], ["Ga", 0.6667, 0.8333, 0.4947], ["Ga", 0.5, 0.0, 0.4947], ["Ga", 0.6667, 0.3333, 0.4947], ["Ga", 0.8333, 0.6667, 0.4947], ["Ga", 0.8333, 0.1667, 0.4947], ["N", 0.1667, 0.6667, 0.4808], ["N", 0.3333, 1.0, 0.4808], ["N", 0.1667, 0.1667, 0.4808], ["N", 0.3333, 0.5, 0.4808], ["N", 0.5, 0.8333, 0.4808], ["N", 0.5, 0.3333, 0.4808], ["N", 0.6667, 0.6667, 0.4808], ["N", 0.8333, 1.0, 0.4808], ["N", 0.6667, 0.1667, 0.4808], ["N", 0.8333, 0.5, 0.4808], ["N", 0.0, 0.8333, 0.4808], ["N", 1.0, 0.3333, 0.4808], ["Ga", 0.1667, 0.6667, 0.4385], ["Ga", 0.3333, 1.0, 0.4385], ["Ga", 0.1667, 0.1667, 0.4385], ["Ga", 0.3333, 0.5, 0.4385], ["Ga", 0.5, 0.8333, 0.4385], ["Ga", 0.5, 0.3333, 0.4385], ["Ga", 0.6667, 0.6667, 0.4385], ["Ga", 0.8333, 1.0, 0.4385], ["Ga", 0.6667, 0.1667, 0.4385], ["Ga", 0.8333, 0.5, 0.4385], ["Ga", 0.0, 0.8333, 0.4385], ["Ga", 1.0, 0.3333, 0.4385], ["N", 0.0, 0.5, 0.4247], ["N", 0.1667, 0.8333, 0.4247], ["N", 0.0, 0.0, 0.4247], ["N", 0.1667, 0.3333, 0.4247], ["N", 0.3333, 0.6667, 0.4247], ["N", 0.3333, 0.1667, 0.4247], ["N", 0.5, 0.5, 0.4247], ["N", 0.6667, 0.8333, 0.4247], ["N", 0.5, 0.0, 0.4247], ["N", 0.6667, 0.3333, 0.4247], ["N", 0.8333, 0.6667, 0.4247], ["N", 0.8333, 0.1667, 0.4247], ["Ga", 0.0, 0.5, 0.3823], ["Ga", 0.1667, 0.8333, 0.3823], ["Ga", 0.0, 0.0, 0.3823], ["Ga", 0.1667, 0.3333, 0.3823], ["Ga", 0.3333, 0.6667, 0.3823], ["Ga", 0.3333, 0.1667, 0.3823], ["Ga", 0.5, 0.5, 0.3823], ["Ga", 0.6667, 0.8333, 0.3823], ["Ga", 0.5, 0.0, 0.3823], ["Ga", 0.6667, 0.3333, 0.3823], ["Ga", 0.8333, 0.6667, 0.3823], ["Ga", 0.8333, 0.1667, 0.3823], ["N", 0.1667, 0.6667, 0.3685], ["N", 0.3333, 1.0, 0.3685], ["N", 0.1667, 0.1667, 0.3685], ["N", 0.3333, 0.5, 0.3685], ["N", 0.5, 0.8333, 0.3685], ["N", 0.5, 0.3333, 0.3685], ["N", 0.6667, 0.6667, 0.3685], ["N", 0.8333, 1.0, 0.3685], ["N", 0.6667, 0.1667, 0.3685], ["N", 0.8333, 0.5, 0.3685], ["N", 0.0, 0.8333, 0.3685], ["N", 1.0, 0.3333, 0.3685], ["H", 0.3333, 1.0, 0.3464], ["H", 0.1667, 0.1667, 0.3464], ["H", 0.3333, 0.5, 0.3464], ["H", 0.5, 0.8333, 0.3464], ["H", 0.6667, 0.6667, 0.3464], ["H", 0.6667, 0.1667, 0.3464], ["H", 0.8333, 0.5, 0.3464], ["H", 0.0, 0.8333, 0.3464], ["H", 1.0, 0.3333, 0.3464], ["Ga", 0.004, 0.5002, 0.9981], ["Ga", 0.1659, 0.8342, 0.001], ["Ga", 0.9985, 0.9961, 0.0024], ["Ga", 0.1648, 0.3261, 0.9989], ["Ga", 0.3331, 0.6671, 0.0022], ["Ga", 0.3324, 0.1663, 0.001], ["Ga", 0.497, 0.5, 0.9998], ["Ga", 0.6655, 0.8353, 0.0007], ["Ga", 0.5012, 0.0038, 0.9987], ["Ga", 0.6698, 0.3289, 0.9976], ["Ga", 0.8339, 0.6671, 0.9996], ["Ga", 0.8382, 0.167, 0.9999], ["N", 0.1659, 0.6671, 0.0138], ["N", 0.3348, 0.0001, 0.0138], ["N", 0.1661, 0.1631, 0.0151], ["N", 0.3313, 0.4981, 0.014], ["N", 0.5002, 0.8366, 0.0138], ["N", 0.5038, 0.3352, 0.0122], ["N", 0.6647, 0.6665, 0.0134], ["N", 0.8318, 0.9974, 0.0144], ["N", 0.6684, 0.1654, 0.0138], ["N", 0.8342, 0.4982, 0.0116], ["N", 0.9981, 0.8291, 0.0153], ["N", 0.0031, 0.3352, 0.0135], ["Ga", 0.1658, 0.6663, 0.0562], ["Ga", 0.3339, 0.9999, 0.0561], ["Ga", 0.1669, 0.1669, 0.0567], ["Ga", 0.3328, 0.499, 0.0561], ["Ga", 0.5004, 0.8346, 0.0562], ["Ga", 0.5014, 0.3339, 0.0555], ["Ga", 0.6666, 0.6667, 0.0559], ["Ga", 0.8331, 0.9999, 0.0565], ["Ga", 0.6669, 0.1666, 0.0558], ["Ga", 0.8335, 0.4993, 0.0551], ["Ga", 0.9997, 0.8325, 0.0568], ["Ga", 0.0008, 0.334, 0.0557], ["N", 0.0, 0.5, 0.07], ["N", 0.1667, 0.8333, 0.07], ["N", 0.0, 0.0, 0.07], ["N", 0.1667, 0.3333, 0.07], ["N", 0.3333, 0.6667, 0.07], ["N", 0.3333, 0.1667, 0.07], ["N", 0.5, 0.5, 0.07], ["N", 0.6667, 0.8333, 0.07], ["N", 0.5, 0.0, 0.07], ["N", 0.6667, 0.3333, 0.07], ["N", 0.8333, 0.6667, 0.07], ["N", 0.8333, 0.1667, 0.07], ["Ga", 0.0, 0.5, 0.1124], ["Ga", 0.1667, 0.8333, 0.1124], ["Ga", 0.0, 0.0, 0.1124], ["Ga", 0.1667, 0.3333, 0.1124], ["Ga", 0.3333, 0.6667, 0.1124], ["Ga", 0.3333, 0.1667, 0.1124], ["Ga", 0.5, 0.5, 0.1124], ["Ga", 0.6667, 0.8333, 0.1124], ["Ga", 0.5, 0.0, 0.1124], ["Ga", 0.6667, 0.3333, 0.1124], ["Ga", 0.8333, 0.6667, 0.1124], ["Ga", 0.8333, 0.1667, 0.1124], ["N", 0.1667, 0.6667, 0.1262], ["N", 0.3333, 1.0, 0.1262], ["N", 0.1667, 0.1667, 0.1262], ["N", 0.3333, 0.5, 0.1262], ["N", 0.5, 0.8333, 0.1262], ["N", 0.5, 0.3333, 0.1262], ["N", 0.6667, 0.6667, 0.1262], ["N", 0.8333, 1.0, 0.1262], ["N", 0.6667, 0.1667, 0.1262], ["N", 0.8333, 0.5, 0.1262], ["N", 0.0, 0.8333, 0.1262], ["N", 1.0, 0.3333, 0.1262], ["Ga", 0.1667, 0.6667, 0.1686], ["Ga", 0.3333, 1.0, 0.1686], ["Ga", 0.1667, 0.1667, 0.1686], ["Ga", 0.3333, 0.5, 0.1686], ["Ga", 0.5, 0.8333, 0.1686], ["Ga", 0.5, 0.3333, 0.1686], ["Ga", 0.6667, 0.6667, 0.1686], ["Ga", 0.8333, 1.0, 0.1686], ["Ga", 0.6667, 0.1667, 0.1686], ["Ga", 0.8333, 0.5, 0.1686], ["Ga", 0.0, 0.8333, 0.1686], ["Ga", 1.0, 0.3333, 0.1686], ["N", 0.0, 0.5, 0.1824], ["N", 0.1667, 0.8333, 0.1824], ["N", 0.0, 0.0, 0.1824], ["N", 0.1667, 0.3333, 0.1824], ["N", 0.3333, 0.6667, 0.1824], ["N", 0.3333, 0.1667, 0.1824], ["N", 0.5, 0.5, 0.1824], ["N", 0.6667, 0.8333, 0.1824], ["N", 0.5, 0.0, 0.1824], ["N", 0.6667, 0.3333, 0.1824], ["N", 0.8333, 0.6667, 0.1824], ["N", 0.8333, 0.1667, 0.1824], ["Ga", 0.0, 0.5, 0.2248], ["Ga", 0.1667, 0.8333, 0.2248], ["Ga", 0.0, 0.0, 0.2248], ["Ga", 0.1667, 0.3333, 0.2248], ["Ga", 0.3333, 0.6667, 0.2248], ["Ga", 0.3333, 0.1667, 0.2248], ["Ga", 0.5, 0.5, 0.2248], ["Ga", 0.6667, 0.8333, 0.2248], ["Ga", 0.5, 0.0, 0.2248], ["Ga", 0.6667, 0.3333, 0.2248], ["Ga", 0.8333, 0.6667, 0.2248], ["Ga", 0.8333, 0.1667, 0.2248], ["N", 0.1667, 0.6667, 0.2386], ["N", 0.3333, 1.0, 0.2386], ["N", 0.1667, 0.1667, 0.2386], ["N", 0.3333, 0.5, 0.2386], ["N", 0.5, 0.8333, 0.2386], ["N", 0.5, 0.3333, 0.2386], ["N", 0.6667, 0.6667, 0.2386], ["N", 0.8333, 1.0, 0.2386], ["N", 0.6667, 0.1667, 0.2386], ["N", 0.8333, 0.5, 0.2386], ["N", 0.0, 0.8333, 0.2386], ["N", 1.0, 0.3333, 0.2386], ["H", 0.3333, 1.0, 0.2607], ["H", 0.1667, 0.1667, 0.2607], ["H", 0.3333, 0.5, 0.2607], ["H", 0.5, 0.8333, 0.2607], ["H", 0.6667, 0.6667, 0.2607], ["H", 0.6667, 0.1667, 0.2607], ["H", 0.8333, 0.5, 0.2607], ["H", 0.0, 0.8333, 0.2607], ["H", 1.0, 0.3333, 0.2607], ["Ta", 0.411, 0.1449, 0.7322], ["O", 0.3682, 0.7861, 0.8516], ["Ta", 0.0163, 0.8445, 0.937], ["O", 0.589, 0.5806, 0.9049], ["Ta", 0.7022, 0.0874, 0.7496], ["O", 0.0003, 0.5811, 0.7471], ["N", 0.6707, 0.3474, 0.8558], ["O", 0.4024, 0.4163, 0.8086], ["N", 0.2275, 0.5238, 0.9125], ["O", 0.0099, 0.6173, 0.8319], ["O", 0.0967, 0.2513, 0.8055], ["O", 0.8206, 0.6514, 0.6473], ["Ga", 0.9541, 0.4048, 0.7291], ["O", 0.8951, 0.4038, 0.9029], ["O", 0.8594, 0.3202, 0.8202], ["Ga", 0.3072, 0.4927, 0.9457], ["Ta", 0.1829, 0.7673, 0.7246], ["Ga", 0.4697, 0.8315, 0.9435], ["N", 0.4006, 0.3451, 0.7039], ["Ga", 0.1753, 0.0496, 0.876], ["N", 0.6403, 0.8053, 0.6499], ["O", 0.7873, 0.5271, 0.796], ["O", 0.6382, 0.7505, 0.8062], ["O", 0.2224, 0.4631, 0.8504], ["O", 0.9894, 0.0033, 0.644], ["Ga", 0.2382, 0.3184, 0.8345], ["O", 0.1421, 0.3061, 0.6448], ["Ga", 0.4797, 0.1699, 0.9418], ["O", 0.8166, 0.3701, 0.7004], ["O", 0.3323, 0.1627, 0.9604], ["O", 0.8164, 0.0682, 0.7866], ["N", 0.5656, 0.9261, 0.7747], ["Ga", 0.1874, 0.952, 0.7816], ["Ga", 0.8134, 0.9622, 0.6637], ["O", 0.1472, 0.841, 0.9613], ["O", 0.3462, 0.6425, 0.7973], ["Ga", 0.4706, 0.6044, 0.8174], ["N", 0.3271, 0.8125, 0.6916], ["O", 0.5189, 0.3478, 0.7509], ["N", 0.273, 0.6856, 0.7462], ["Ga", 0.2929, 0.5389, 0.7623], ["N", 0.2763, 0.1443, 0.7706], ["O", 0.2281, 0.0123, 0.7036], ["N", 0.3338, 0.1684, 0.6475], ["Ga", 0.6721, 0.2281, 0.8252], ["N", 0.8293, 0.696, 0.9589], ["N", 0.1785, 0.3644, 0.7492], ["Ta", 0.8957, 0.6536, 0.7678], ["N", 0.3093, 0.935, 0.7504], ["O", 0.4991, 0.5333, 0.9586], ["N", 0.1055, 0.8896, 0.8534], ["Ga", 0.4681, 0.2407, 0.8666], ["N", 0.1883, 0.3183, 0.9591], ["Ga", 0.6636, 0.652, 0.6641], ["O", 0.6365, 0.8245, 0.9579], ["O", 0.6597, 0.2863, 0.9576], ["Ta", 0.8323, 0.4926, 0.6712], ["O", 0.3155, 0.544, 0.6935], ["Ta", 0.6737, 0.6854, 0.9405], ["Ta", 0.0319, 0.9827, 0.716], ["Ga", 0.9433, 0.834, 0.8297], ["O", 0.4644, 0.8032, 0.9033], ["O", 0.8889, 0.9676, 0.8293], ["O", 0.0371, 0.6541, 0.692], ["O", 0.5072, 0.0102, 0.6485], ["Ta", 0.3121, 0.6116, 0.8764], ["O", 0.8045, 0.8134, 0.9095], ["Ga", 0.7104, 0.2952, 0.8927], ["O", 0.5737, 0.6677, 0.6986], ["O", 0.7473, 0.6318, 0.7438], ["N", 0.791, 0.677, 0.8496], ["N", 0.5027, 0.1594, 0.6928], ["Ga", 0.1619, 0.1517, 0.6585], ["O", 0.4298, 0.0466, 0.8681], ["Ga", 0.7012, 0.1333, 0.9428], ["O", 0.4858, 0.6142, 0.8581], ["Ta", 0.4301, 0.7141, 0.68], ["O", 0.5201, 0.1987, 0.8056], ["O", 0.696, 0.0521, 0.7093], ["O", 0.6344, 0.0452, 0.8352], ["Ta", 0.5443, 0.9673, 0.8748], ["O", 0.3417, 0.6686, 0.9617], ["O", 0.0118, 0.6967, 0.9147], ["Ga", 0.3461, 0.9902, 0.6699], ["O", 0.5698, 0.1482, 0.7468], ["Ga", 0.8105, 0.5215, 0.8368], ["O", 0.0018, 0.0512, 0.7494], ["O", 0.061, 0.3976, 0.6991], ["Ga", 0.1606, 0.6828, 0.662], ["N", 0.8675, 0.2681, 0.7563], ["O", 0.0316, 0.8187, 0.7341], ["O", 0.1554, 0.6525, 0.8792], ["Ga", 0.9384, 0.2642, 0.7938], ["O", 0.5148, 0.4832, 0.6461], ["N", 0.0934, 0.1697, 0.6942], ["Ta", 0.3729, 0.8246, 0.7774], ["O", 0.2686, 0.8642, 0.8073], ["O", 0.9967, 0.5233, 0.6449], ["Ga", 0.4462, 0.292, 0.7895], ["Ga", 0.1638, 0.1535, 0.944], ["O", 0.5298, 0.265, 0.9065], ["O", 0.1965, 0.8508, 0.6449], ["Ga", 0.6597, 0.1431, 0.6754], ["Ta", 0.0542, 0.5476, 0.9185], ["O", 0.6665, 0.8761, 0.8614], ["Ta", 0.173, 0.7686, 0.8448], ["N", 0.9982, 0.8216, 0.7908], ["N", 0.8195, 0.1413, 0.6541], ["N", 0.5063, 0.0083, 0.9558], ["Ta", 0.7165, 0.9371, 0.8167], ["N", 0.6692, 0.1076, 0.9014], ["O", 0.6761, 0.5079, 0.6905], ["N", 0.1272, 0.0213, 0.9138], ["O", 0.8656, 0.8936, 0.6953], ["N", 0.2928, 0.2152, 0.8568], ["Ga", 0.9949, 0.2581, 0.6728], ["Ga", 0.2184, 0.3562, 0.7104], ["Ta", 0.5633, 0.5223, 0.728], ["O", 0.4728, 0.5779, 0.7522], ["O", 0.3166, 0.6642, 0.6447], ["O", 0.8515, 0.1612, 0.961], ["N", 0.6855, 0.3395, 0.6491], ["Ta", 0.4916, 0.3167, 0.6715], ["Ga", 0.1457, 0.2073, 0.7695], ["O", 0.0124, 0.9949, 0.9629], ["Ta", 0.6862, 0.72, 0.8754], ["O", 0.0276, 0.5187, 0.9579]]}, "structure_after_r2scan": {"lattice_angstrom": [[9.567, 5.524, 0.0], [-9.567, 5.524, 0.0], [0.0, 0.0, 46.216]], "sites_fractional": [["Ga", 0.998, 0.5018, 0.6055], ["Ga", 0.1704, 0.8398, 0.6054], ["Ga", 0.9962, 0.9983, 0.605], ["Ga", 0.1634, 0.3333, 0.6059], ["Ga", 0.3326, 0.6671, 0.6044], ["Ga", 0.3356, 0.1682, 0.6068], ["Ga", 0.5005, 0.4966, 0.6061], ["Ga", 0.6585, 0.8289, 0.6085], ["Ga", 0.5013, 0.0025, 0.608], ["Ga", 0.671, 0.3338, 0.6094], ["Ga", 0.8329, 0.6668, 0.607], ["Ga", 0.8317, 0.1643, 0.6103], ["N", 0.1657, 0.6683, 0.5925], ["N", 0.3373, 0.0039, 0.5925], ["N", 0.1668, 0.1665, 0.5926], ["N", 0.3336, 0.499, 0.5932], ["N", 0.4984, 0.8354, 0.593], ["N", 0.504, 0.3323, 0.5932], ["N", 0.6658, 0.6668, 0.5933], ["N", 0.8272, 0.9976, 0.5937], ["N", 0.6694, 0.1676, 0.5942], ["N", 0.8314, 0.5006, 0.5929], ["N", 0.9994, 0.8323, 0.593], ["N", 0.9953, 0.3323, 0.5937], ["Ga", 0.1662, 0.6669, 0.5504], ["Ga", 0.3348, 0.0011, 0.5507], ["Ga", 0.1672, 0.1666, 0.5507], ["Ga", 0.3336, 0.4995, 0.5507], ["Ga", 0.5008, 0.8347, 0.5509], ["Ga", 0.5012, 0.3329, 0.5511], ["Ga", 0.6669, 0.6673, 0.5511], ["Ga", 0.8316, 0.0, 0.5514], ["Ga", 0.6675, 0.1672, 0.5519], ["Ga", 0.8321, 0.4996, 0.551], ["Ga", 0.9995, 0.8327, 0.5507], ["Ga", 0.9983, 0.3323, 0.5512], ["N", 0.0, 0.5, 0.537], ["N", 0.1667, 0.8333, 0.537], ["N", 0.0, 0.0, 0.537], ["N", 0.1667, 0.3333, 0.537], ["N", 0.3333, 0.6667, 0.537], ["N", 0.3333, 0.1667, 0.537], ["N", 0.5, 0.5, 0.537], ["N", 0.6667, 0.8333, 0.537], ["N", 0.5, 0.0, 0.537], ["N", 0.6667, 0.3333, 0.537], ["N", 0.8333, 0.6667, 0.537], ["N", 0.8333, 0.1667, 0.537], ["Ga", 0.0, 0.5, 0.4947], ["Ga", 0.1667, 0.8333, 0.4947], ["Ga", 0.0, 0.0, 0.4947], ["Ga", 0.1667, 0.3333, 0.4947], ["Ga", 0.3333, 0.6667, 0.4947], ["Ga", 0.3333, 0.1667, 0.4947], ["Ga", 0.5, 0.5, 0.4947], ["Ga", 0.6667, 0.8333, 0.4947], ["Ga", 0.5, 0.0, 0.4947], ["Ga", 0.6667, 0.3333, 0.4947], ["Ga", 0.8333, 0.6667, 0.4947], ["Ga", 0.8333, 0.1667, 0.4947], ["N", 0.1667, 0.6667, 0.4808], ["N", 0.3333, 1.0, 0.4808], ["N", 0.1667, 0.1667, 0.4808], ["N", 0.3333, 0.5, 0.4808], ["N", 0.5, 0.8333, 0.4808], ["N", 0.5, 0.3333, 0.4808], ["N", 0.6667, 0.6667, 0.4808], ["N", 0.8333, 1.0, 0.4808], ["N", 0.6667, 0.1667, 0.4808], ["N", 0.8333, 0.5, 0.4808], ["N", 0.0, 0.8333, 0.4808], ["N", 1.0, 0.3333, 0.4808], ["Ga", 0.1667, 0.6667, 0.4385], ["Ga", 0.3333, 1.0, 0.4385], ["Ga", 0.1667, 0.1667, 0.4385], ["Ga", 0.3333, 0.5, 0.4385], ["Ga", 0.5, 0.8333, 0.4385], ["Ga", 0.5, 0.3333, 0.4385], ["Ga", 0.6667, 0.6667, 0.4385], ["Ga", 0.8333, 1.0, 0.4385], ["Ga", 0.6667, 0.1667, 0.4385], ["Ga", 0.8333, 0.5, 0.4385], ["Ga", 0.0, 0.8333, 0.4385], ["Ga", 1.0, 0.3333, 0.4385], ["N", 0.0, 0.5, 0.4247], ["N", 0.1667, 0.8333, 0.4247], ["N", 0.0, 0.0, 0.4247], ["N", 0.1667, 0.3333, 0.4247], ["N", 0.3333, 0.6667, 0.4247], ["N", 0.3333, 0.1667, 0.4247], ["N", 0.5, 0.5, 0.4247], ["N", 0.6667, 0.8333, 0.4247], ["N", 0.5, 0.0, 0.4247], ["N", 0.6667, 0.3333, 0.4247], ["N", 0.8333, 0.6667, 0.4247], ["N", 0.8333, 0.1667, 0.4247], ["Ga", 0.0, 0.5, 0.3823], ["Ga", 0.1667, 0.8333, 0.3823], ["Ga", 0.0, 0.0, 0.3823], ["Ga", 0.1667, 0.3333, 0.3823], ["Ga", 0.3333, 0.6667, 0.3823], ["Ga", 0.3333, 0.1667, 0.3823], ["Ga", 0.5, 0.5, 0.3823], ["Ga", 0.6667, 0.8333, 0.3823], ["Ga", 0.5, 0.0, 0.3823], ["Ga", 0.6667, 0.3333, 0.3823], ["Ga", 0.8333, 0.6667, 0.3823], ["Ga", 0.8333, 0.1667, 0.3823], ["N", 0.1667, 0.6667, 0.3685], ["N", 0.3333, 1.0, 0.3685], ["N", 0.1667, 0.1667, 0.3685], ["N", 0.3333, 0.5, 0.3685], ["N", 0.5, 0.8333, 0.3685], ["N", 0.5, 0.3333, 0.3685], ["N", 0.6667, 0.6667, 0.3685], ["N", 0.8333, 1.0, 0.3685], ["N", 0.6667, 0.1667, 0.3685], ["N", 0.8333, 0.5, 0.3685], ["N", 0.0, 0.8333, 0.3685], ["N", 1.0, 0.3333, 0.3685], ["H", 0.3333, 1.0, 0.3464], ["H", 0.1667, 0.1667, 0.3464], ["H", 0.3333, 0.5, 0.3464], ["H", 0.5, 0.8333, 0.3464], ["H", 0.6667, 0.6667, 0.3464], ["H", 0.6667, 0.1667, 0.3464], ["H", 0.8333, 0.5, 0.3464], ["H", 0.0, 0.8333, 0.3464], ["H", 1.0, 0.3333, 0.3464], ["Ga", 0.0052, 0.5016, 0.9976], ["Ga", 0.1658, 0.8355, 0.0006], ["Ga", 0.9987, 0.9966, 0.0022], ["Ga", 0.1656, 0.3272, 0.9991], ["Ga", 0.3336, 0.6677, 0.0023], ["Ga", 0.3326, 0.1669, 0.001], ["Ga", 0.4983, 0.501, 0.9999], ["Ga", 0.6662, 0.8359, 0.001], ["Ga", 0.5011, 0.0036, 0.999], ["Ga", 0.6697, 0.3292, 0.9981], ["Ga", 0.8347, 0.668, 0.0], ["Ga", 0.8385, 0.1679, 0.0006], ["N", 0.1666, 0.6684, 0.0137], ["N", 0.3347, 0.0007, 0.0139], ["N", 0.1663, 0.1635, 0.0151], ["N", 0.3324, 0.4991, 0.0141], ["N", 0.5008, 0.8369, 0.014], ["N", 0.5041, 0.3359, 0.0125], ["N", 0.6656, 0.6675, 0.0138], ["N", 0.8327, 0.998, 0.0146], ["N", 0.6684, 0.1658, 0.0142], ["N", 0.8353, 0.4987, 0.0117], ["N", 0.9988, 0.8304, 0.0154], ["N", 0.0041, 0.3371, 0.0136], ["Ga", 0.1658, 0.6665, 0.056], ["Ga", 0.3337, 0.9999, 0.0561], ["Ga", 0.1668, 0.1667, 0.0566], ["Ga", 0.3329, 0.4992, 0.0561], ["Ga", 0.5004, 0.8346, 0.0563], ["Ga", 0.5013, 0.334, 0.0555], ["Ga", 0.6666, 0.6668, 0.0561], ["Ga", 0.8332, 0.9999, 0.0565], ["Ga", 0.6667, 0.1665, 0.0559], ["Ga", 0.8338, 0.4994, 0.055], ["Ga", 0.9998, 0.8329, 0.0567], ["Ga", 0.001, 0.3345, 0.0556], ["N", 0.0, 0.5, 0.07], ["N", 0.1667, 0.8333, 0.07], ["N", 0.0, 0.0, 0.07], ["N", 0.1667, 0.3333, 0.07], ["N", 0.3333, 0.6667, 0.07], ["N", 0.3333, 0.1667, 0.07], ["N", 0.5, 0.5, 0.07], ["N", 0.6667, 0.8333, 0.07], ["N", 0.5, 0.0, 0.07], ["N", 0.6667, 0.3333, 0.07], ["N", 0.8333, 0.6667, 0.07], ["N", 0.8333, 0.1667, 0.07], ["Ga", 0.0, 0.5, 0.1124], ["Ga", 0.1667, 0.8333, 0.1124], ["Ga", 0.0, 0.0, 0.1124], ["Ga", 0.1667, 0.3333, 0.1124], ["Ga", 0.3333, 0.6667, 0.1124], ["Ga", 0.3333, 0.1667, 0.1124], ["Ga", 0.5, 0.5, 0.1124], ["Ga", 0.6667, 0.8333, 0.1124], ["Ga", 0.5, 0.0, 0.1124], ["Ga", 0.6667, 0.3333, 0.1124], ["Ga", 0.8333, 0.6667, 0.1124], ["Ga", 0.8333, 0.1667, 0.1124], ["N", 0.1667, 0.6667, 0.1262], ["N", 0.3333, 1.0, 0.1262], ["N", 0.1667, 0.1667, 0.1262], ["N", 0.3333, 0.5, 0.1262], ["N", 0.5, 0.8333, 0.1262], ["N", 0.5, 0.3333, 0.1262], ["N", 0.6667, 0.6667, 0.1262], ["N", 0.8333, 1.0, 0.1262], ["N", 0.6667, 0.1667, 0.1262], ["N", 0.8333, 0.5, 0.1262], ["N", 0.0, 0.8333, 0.1262], ["N", 1.0, 0.3333, 0.1262], ["Ga", 0.1667, 0.6667, 0.1686], ["Ga", 0.3333, 1.0, 0.1686], ["Ga", 0.1667, 0.1667, 0.1686], ["Ga", 0.3333, 0.5, 0.1686], ["Ga", 0.5, 0.8333, 0.1686], ["Ga", 0.5, 0.3333, 0.1686], ["Ga", 0.6667, 0.6667, 0.1686], ["Ga", 0.8333, 1.0, 0.1686], ["Ga", 0.6667, 0.1667, 0.1686], ["Ga", 0.8333, 0.5, 0.1686], ["Ga", 0.0, 0.8333, 0.1686], ["Ga", 1.0, 0.3333, 0.1686], ["N", 0.0, 0.5, 0.1824], ["N", 0.1667, 0.8333, 0.1824], ["N", 0.0, 0.0, 0.1824], ["N", 0.1667, 0.3333, 0.1824], ["N", 0.3333, 0.6667, 0.1824], ["N", 0.3333, 0.1667, 0.1824], ["N", 0.5, 0.5, 0.1824], ["N", 0.6667, 0.8333, 0.1824], ["N", 0.5, 0.0, 0.1824], ["N", 0.6667, 0.3333, 0.1824], ["N", 0.8333, 0.6667, 0.1824], ["N", 0.8333, 0.1667, 0.1824], ["Ga", 0.0, 0.5, 0.2248], ["Ga", 0.1667, 0.8333, 0.2248], ["Ga", 0.0, 0.0, 0.2248], ["Ga", 0.1667, 0.3333, 0.2248], ["Ga", 0.3333, 0.6667, 0.2248], ["Ga", 0.3333, 0.1667, 0.2248], ["Ga", 0.5, 0.5, 0.2248], ["Ga", 0.6667, 0.8333, 0.2248], ["Ga", 0.5, 0.0, 0.2248], ["Ga", 0.6667, 0.3333, 0.2248], ["Ga", 0.8333, 0.6667, 0.2248], ["Ga", 0.8333, 0.1667, 0.2248], ["N", 0.1667, 0.6667, 0.2386], ["N", 0.3333, 1.0, 0.2386], ["N", 0.1667, 0.1667, 0.2386], ["N", 0.3333, 0.5, 0.2386], ["N", 0.5, 0.8333, 0.2386], ["N", 0.5, 0.3333, 0.2386], ["N", 0.6667, 0.6667, 0.2386], ["N", 0.8333, 1.0, 0.2386], ["N", 0.6667, 0.1667, 0.2386], ["N", 0.8333, 0.5, 0.2386], ["N", 0.0, 0.8333, 0.2386], ["N", 1.0, 0.3333, 0.2386], ["H", 0.3333, 1.0, 0.2607], ["H", 0.1667, 0.1667, 0.2607], ["H", 0.3333, 0.5, 0.2607], ["H", 0.5, 0.8333, 0.2607], ["H", 0.6667, 0.6667, 0.2607], ["H", 0.6667, 0.1667, 0.2607], ["H", 0.8333, 0.5, 0.2607], ["H", 0.0, 0.8333, 0.2607], ["H", 1.0, 0.3333, 0.2607], ["Ta", 0.4129, 0.1533, 0.7325], ["O", 0.3852, 0.7936, 0.8522], ["Ta", 0.0149, 0.846, 0.9361], ["O", 0.5955, 0.5814, 0.9048], ["Ta", 0.7057, 0.1015, 0.7481], ["O", 0.0068, 0.5935, 0.7471], ["N", 0.6717, 0.3488, 0.8568], ["O", 0.4113, 0.4263, 0.8093], ["N", 0.2338, 0.5264, 0.9122], ["O", 0.0299, 0.6257, 0.8317], ["O", 0.0984, 0.2635, 0.8062], ["O", 0.8199, 0.6547, 0.6476], ["Ga", 0.959, 0.4147, 0.7303], ["O", 0.899, 0.4092, 0.9028], ["O", 0.8593, 0.3413, 0.8215], ["Ga", 0.3098, 0.4925, 0.9453], ["Ta", 0.1841, 0.777, 0.7249], ["Ga", 0.4742, 0.8326, 0.9438], ["N", 0.4022, 0.3535, 0.7045], ["Ga", 0.1793, 0.0546, 0.8758], ["N", 0.6405, 0.8091, 0.6502], ["O", 0.7985, 0.5371, 0.7958], ["O", 0.6517, 0.7701, 0.808], ["O", 0.2332, 0.4725, 0.8503], ["O", 0.9903, 0.0054, 0.6447], ["Ga", 0.2452, 0.3262, 0.8343], ["O", 0.1445, 0.3112, 0.6452], ["Ga", 0.4786, 0.168, 0.9419], ["O", 0.8174, 0.3968, 0.7045], ["O", 0.3317, 0.1617, 0.9608], ["O", 0.8052, 0.0821, 0.7914], ["N", 0.5689, 0.9261, 0.7667], ["Ga", 0.196, 0.9617, 0.7826], ["Ga", 0.8131, 0.9676, 0.6637], ["O", 0.1431, 0.8413, 0.9614], ["O", 0.3557, 0.6547, 0.7973], ["Ga", 0.481, 0.617, 0.8167], ["N", 0.3252, 0.818, 0.6915], ["O", 0.5203, 0.3576, 0.7515], ["N", 0.2726, 0.6933, 0.7462], ["Ga", 0.2962, 0.5486, 0.7624], ["N", 0.2782, 0.1539, 0.7718], ["O", 0.2253, 0.02, 0.7044], ["N", 0.3336, 0.1715, 0.6485], ["Ga", 0.6696, 0.2276, 0.8264], ["N", 0.83, 0.6946, 0.9595], ["N", 0.1807, 0.3737, 0.7494], ["Ta", 0.9017, 0.6649, 0.7675], ["N", 0.312, 0.9446, 0.7501], ["O", 0.5036, 0.5342, 0.959], ["N", 0.1197, 0.8922, 0.8547], ["Ga", 0.472, 0.2466, 0.8672], ["N", 0.1908, 0.3197, 0.9595], ["Ga", 0.6618, 0.656, 0.6645], ["O", 0.6402, 0.825, 0.9587], ["O", 0.6585, 0.2856, 0.9585], ["Ta", 0.841, 0.5075, 0.6731], ["O", 0.3129, 0.5505, 0.6935], ["Ta", 0.6772, 0.6867, 0.9406], ["Ta", 0.0294, 0.9906, 0.7167], ["Ga", 0.9565, 0.8301, 0.8311], ["O", 0.4758, 0.8057, 0.904], ["O", 0.9189, 0.9792, 0.8325], ["O", 0.0352, 0.6634, 0.6916], ["O", 0.5065, 0.0171, 0.6482], ["Ta", 0.3246, 0.6173, 0.8767], ["O", 0.8138, 0.8118, 0.9102], ["Ga", 0.7124, 0.2977, 0.8933], ["O", 0.5716, 0.6746, 0.6991], ["O", 0.7478, 0.6427, 0.745], ["N", 0.8037, 0.6726, 0.8505], ["N", 0.4999, 0.1645, 0.6935], ["Ga", 0.162, 0.1558, 0.6591], ["O", 0.438, 0.0501, 0.8691], ["Ga", 0.7024, 0.1363, 0.9437], ["O", 0.4995, 0.6221, 0.8576], ["Ta", 0.4307, 0.7197, 0.68], ["O", 0.5187, 0.2004, 0.8068], ["O", 0.705, 0.0799, 0.7078], ["O", 0.6508, 0.0543, 0.838], ["Ta", 0.5522, 0.9719, 0.8758], ["O", 0.3461, 0.6691, 0.962], ["O", 0.0164, 0.7009, 0.9143], ["Ga", 0.3454, 0.9998, 0.6697], ["O", 0.5742, 0.1627, 0.7474], ["Ga", 0.8277, 0.515, 0.8356], ["O", 0.0002, 0.0597, 0.7503], ["O", 0.0564, 0.4028, 0.699], ["Ga", 0.1635, 0.6898, 0.6623], ["N", 0.8743, 0.2789, 0.7577], ["O", 0.0306, 0.8267, 0.7346], ["O", 0.1726, 0.6644, 0.8803], ["Ga", 0.9387, 0.2784, 0.7954], ["O", 0.5158, 0.4862, 0.6461], ["N", 0.0935, 0.1773, 0.6947], ["Ta", 0.3834, 0.8349, 0.7757], ["O", 0.2849, 0.8791, 0.8072], ["O", 0.0005, 0.5296, 0.6455], ["Ga", 0.45, 0.2984, 0.79], ["Ga", 0.1637, 0.1545, 0.944], ["O", 0.5301, 0.2657, 0.9074], ["O", 0.1959, 0.8558, 0.6451], ["Ga", 0.6614, 0.1565, 0.6724], ["Ta", 0.0595, 0.5521, 0.9179], ["O", 0.6864, 0.8844, 0.8643], ["Ta", 0.192, 0.7773, 0.8444], ["N", 0.0075, 0.8282, 0.7917], ["N", 0.8224, 0.1456, 0.6534], ["N", 0.5068, 0.0077, 0.9565], ["Ta", 0.7466, 0.9508, 0.8219], ["N", 0.6737, 0.1117, 0.9029], ["O", 0.6757, 0.5173, 0.6907], ["N", 0.1288, 0.0249, 0.9137], ["O", 0.8618, 0.9039, 0.6966], ["N", 0.2969, 0.2237, 0.858], ["Ga", 0.9952, 0.2637, 0.6726], ["Ga", 0.218, 0.3636, 0.7104], ["Ta", 0.5671, 0.5317, 0.7289], ["O", 0.4766, 0.5875, 0.753], ["O", 0.3209, 0.6721, 0.6444], ["O", 0.8519, 0.1625, 0.9619], ["N", 0.6926, 0.3393, 0.6512], ["Ta", 0.493, 0.3231, 0.6728], ["Ga", 0.1461, 0.2162, 0.7699], ["O", 0.0114, 0.9951, 0.9628], ["Ta", 0.696, 0.717, 0.8752], ["O", 0.0325, 0.522, 0.9575]]}, "definitions": "The barrier for holes is the channel's valence edge less the insulator's, and that for electrons is the insulator's conduction edge less the channel's. By our own rule, the glass's valence edge passes over one filled level for every 20 anions, which in oxides usually puts it 0.2 to 0.7 eV under the highest, and with nitrogen can put it further. Its conduction edge passes over up to as many empty levels that are spread over fewer than ten atoms.", "run_times": ["r²SCAN and HSE06 on the channel's crystal (4 atoms): 11 s on 16 vCPUs (Intel Xeon).", "melt, quench and vibrations of the glass with PET-MAD, 6 runs (114 atoms): 1,334 to 2,526 s each on 4 vCPUs (AMD EPYC, Intel Xeon).", "r²SCAN relaxation of the glass in the DFT code, 6 runs (114 atoms): 153 to 945 s each on 16 vCPUs (Intel Xeon).", "levels of the glass in the DFT code, once with HSE06 and twice with dielectric-dependent PBE0, 6 runs (114 atoms): 460 to 992 s each on 16 vCPUs (Intel Xeon).", "melt and quench of the insulator on the channel with PET-MAD, 10 runs (295 atoms): 1,318 to 2,660 s each on 16 vCPUs (AMD EPYC).", "r²SCAN relaxation of the stack in the DFT code, 10 runs (385 atoms): 457 to 805 s each on 16 vCPUs (Intel Xeon)."]}